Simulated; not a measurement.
{"formula": "Fe3Ga", "space_group": "Pm-3m", "property": "Raman spectrum", "method": {"name": "harmonic modes at Γ, from force constants by displacements in r²SCAN", "program": "The DFT code, with our own scripts for the modes and their symmetries", "known_error": "In our tests on 8 metals, half of 23 measured Raman lines were met within 2.1%, but three were 13 to 15% off."}, "notes": ["Scattering by magnons is left out.", "The k-points can move a metal's low modes far: in our tests a denser mesh raised one by half in one metal, and made a large imaginary one real in another.", "The remaining notes are on the crystal's structure and ground state.", "r²SCAN can give a metal moments that are too large, or that the real one lacks, and can choose the wrong order."], "caution": "The crystal's structure or ground state is in some doubt; see the notes after the results.", "structure": {"cell": {"a": 3.642}, "sites": [["Fe", "3c", 0, 0.5, 0.5], ["Ga", "1a", 0, 0, 0]], "relaxed_in": "r²SCAN", "starting_structure": "a measured one from the Crystallography Open Database"}, "values": {"lines_allowed_by_symmetry": 0, "strongest_line_cm-1": null, "strongest_line_percent_of_area": null, "strongest_line_efficiency_1e-9_per_cm_per_sr": 0, "total_efficiency_1e-9_per_cm_per_sr": 0, "lines": [], "optical_modes_by_where_symmetry_allows_them": {"infrared": "2T1u", "neither Raman nor infrared": "T2u"}}, "ground_state": {"method": "r²SCAN", "program": "dft", "energy_above_hull_meV_per_atom": 0, "magnetic_order": "ferromagnetic"}, "notes_on_the_results": {"notes": ["There is no first-order Raman line. Weaker scattering by pairs of phonons isn't calculated.", "A separate calculation of its harmonic spectrum, by frozen waves, found no imaginary mode at its own wavevectors.", "The remaining notes are on the crystal's structure and ground state.", "Only estimates put some other structures of this formula higher, so one may still be lower. They rest partly on a stored DFT result in the DFT code's r²SCAN, and partly on a structure that a learned potential relaxed, and DFT didn't."]}, "run_times": {"this_property": ["r²SCAN finite-difference Γ-point phonons with their ground state (4 atoms, 4,394 k-points, spin-polarised): 56 s on 16 vCPUs (AMD EPYC)."]}}